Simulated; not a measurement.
{"step": "Mo(NH2)F6* → Mo(NH2)F5* + F*", "face": "β-Mo₂N(001)", "about": "Part of a network of reactions for the thermal atomic layer deposition of Mo2N on itself. The slab was cut from the crystal at rev-vdW-DF2's lattice (a = 4.244, c = 7.987 Å), and is 10.3 Å thick, with its lowest 67% of atoms held and Mo and N outermost. In rev-vdW-DF2 it had the lowest surface energy of 12 endings with the film's own formula, of 8 low-index faces that aren't polar, each in its smallest cell. In rev-vdW-DF2's tests of this slab with Cl, CO and an adatom, a finer k-mesh than the energies' moved an energy of adsorption by up to 0.03 eV (1.3%), a wider cell (where the site was the same) by 0.01 eV (0.4%), and more held layers by 0.01 eV (0.6%), where the percentages are of those energies' mean size. In rev-vdW-DF2 3.5% of the bulk crystal's phonon modes are imaginary, down to 125i cm⁻¹, so it may distort, though this slab didn't. By that functional's static energies this ending would take up more N wherever the film is stable, so a lone fragment here binds to a face that would probably be partly covered. Vibrations are taken on a rigid slab, so by the reduced mass the stretch of a bond to one of its N, other than H's, can be a quarter or more too low. The film is taken to be this form of the crystal, though it may grow in another, or be amorphous.", "method": "Plane-wave PAW DFT in our DFT code. rev-vdW-DF2 made the structures and vibrations, from starts that learned potentials proposed, and r²SCAN+rVV10, optB88-vdW and RPBE are single points on those structures. optB88-vdW is close kin to rev-vdW-DF2, so their agreement shows little, and RPBE has no dispersion, so it binds large fragments too weakly. A star marks what is adsorbed. Each fragment is alone in its cell on a clean face, where a film that grows is crowded and rough. Energies are electronic, with no zero-point energy unless they say so. The slab is Mo72N36, with its lowest 72 atoms held, in a cell of 1.08 nm² by 27.5 Å, with a dipole correction. Its k-mesh is 2×2 shifted for structures and 3×3 shifted for energies, which are extrapolated from a Gaussian smearing of 0.2 eV. Each energy had a search for lower electronic states. rev-vdW-DF2's also tested for a magnet, and the other methods have spin only where it found one. Wavenumbers are with the slab held still, so by the reduced mass the stretch of a bond to one of its atoms is too low, by up to about half where that atom is much the lighter. Reactants and products are each at their lowest found, and apart, from runs that aren't among those timed here. Atoms count as bonded within 1.22 times the sum of their covalent radii plus 0.1 Å, and hollows of different stacking aren't told apart.", "search": "The learned potential PET-MAD began 18 scans and 40 guesses with the bonds half made, and refined the lowest, which it also tried at 24 other places. Another learned potential climbed from 32 copies of the lowest tops. DFT tried 3 of the lowest paths, and a lower one may exist. Moves between sites and conformers are taken to be faster than the step. One calculator jumped between all these structures, which is the likely cause of any warning on its trajectory's energy.", "known_errors": ["Against 15 barriers of small molecules on Ru, Rh, Ir and NiAl, derived from measurements (three are those of functionals that match molecular beams, one of them RPBE), the mean absolute error was 0.41 eV (46% of the mean size) in rev-vdW-DF2, 0.50 (55%) in r²SCAN+rVV10, 0.35 (39%) in optB88-vdW and 0.16 (18%) in RPBE. On average rev-vdW-DF2 put the 7 from the gas 0.56 eV (77%) too low, the 5 splittings on the surface 0.29 eV (31%) too low and the 3 recombinations 0.28 eV (22%) too high. In rev-vdW-DF2, 29 differences between them of over 0.2 eV (0.87 on average) were 58% off, and 86% had the right sign. So rev-vdW-DF2 missed our pass mark (0.2 eV and 25%, with differences under 50% off and 85% right in sign). RPBE met it. Trends between faces are barely tested. No measured case had a halogen, a precursor or a large ligand, or was on Mo or a silicide.", "In all 26 whole reactions that were checked against tabulated enthalpies (of metal halides, carbonyls and RuO₄), all four methods put the way from the gaseous precursor to the film too far uphill, by a mean 1.6 to 1.9 eV a molecule (47% to 57% of the mean size). Their spread doesn't show this error, and how it's shared among the steps is unknown.", "A random 162 steps were searched again on PET-MAD alone, about three times as hard and from another seed. In rev-vdW-DF2 its top was over 0.1 eV lower (about 14% of a typical barrier) in 24, and that much higher in 11. Only 10 of the lower ones were converged saddles that lead to the products, and those were at most 0.5 eV lower.", "As a test of the program alone, VASP made r²SCAN+rVV10 single points on the same structures for 1099 steps of smaller fragments without spin. Its barriers differed from our DFT code's by a mean 0.004 eV (0.6% of their mean size), and by at most 0.03."], "outcome": "The top is a saddle that was converged on DFT's forces, with a negative curvature along its mode. DFT relaxations from its two sides gave the structures before and after it. Those could stop at 0.05 eV/Å, so either may be a shelf and no true minimum.", "top_above_the_reactants_eV": {"rev-vdW-DF2": 0.15, "r²SCAN+rVV10": 0.15, "optB88-vdW": 0.12, "RPBE": 0.02, "range": "0.13 eV, 118% of their mean size (0.03 eV without RPBE)"}, "reaction_energy_eV": {"rev-vdW-DF2": -0.99, "r²SCAN+rVV10": -1.08, "optB88-vdW": -0.97, "RPBE": -0.93, "range": "0.15 eV, 15% of their mean size (0.11 eV without RPBE)", "signs": "agree"}, "rates": {"about": "By transition-state theory, at kT/h over the highest in free energy of the top and the two sides, with no tunnelling, diffusion or count of equivalent paths. Where two fragments meet, a constant is per site, and is to be multiplied by both coverages. The adsorbate's atoms vibrate harmonically on a rigid slab, with imaginary modes and those under 50 cm⁻¹ raised to that, which understates the entropy of what is loosely bound.", "°C": [200, 300, 400], "forward": {"rev-vdW-DF2_zero_point_change_to_the_top_eV": -0.07, "rev-vdW-DF2_prefactor_over_the_top_at_300_°C_per_s": "1.4e+13", "log10_rate_constant_per_s": {"rev-vdW-DF2": [12.2, 12.4, 12.6], "r²SCAN+rVV10": [12.1, 12.4, 12.5], "optB88-vdW": [12.5, 12.7, 12.8], "RPBE": [13.0, 13.1, 13.1], "range": [0.9, 0.7, 0.6], "range_without_RPBE": [0.4, 0.3, 0.3]}}, "backward": {"rev-vdW-DF2_zero_point_change_to_the_top_eV": -0.04, "rev-vdW-DF2_prefactor_over_the_top_at_300_°C_per_s": "4.3e+12", "log10_rate_constant_per_s": {"rev-vdW-DF2": [0.9, 3.0, 4.5], "r²SCAN+rVV10": [-0.1, 2.2, 3.8], "optB88-vdW": [1.4, 3.4, 4.8], "RPBE": [2.3, 4.2, 5.5], "range": [2.4, 2.0, 1.7], "range_without_RPBE": [1.5, 1.2, 1.0]}}}, "in_rev-vdW-DF2": {"apart": {"Mo(NH2)F6*": "F to 1 Mo (×3); N to 1 Mo", "Mo(NH2)F5*": "Mo to 2 Mo; F to 1 Mo (×3); N to 1 Mo", "F*": "F to 1 Mo"}, "along_the_path": {"before": {"eV_against_the_top_on_the_structures_mesh": -0.05, "parting_Mo1–F2_Å": 2.15, "bonded": "F to 1 Mo (×4)"}, "top": {"eV_against_the_top_on_the_structures_mesh": 0.0, "parting_Mo1–F2_Å": 2.48, "bonded": "F to 1 Mo (×4)"}, "after": {"eV_against_the_top_on_the_structures_mesh": -0.22, "parting_Mo1–F2_Å": 3.48, "bonded": "F to 1 Mo (×4)"}}, "at_the_top": {"bonds_to_the_slab_Å": {"F2–Mo(s)": [2.01], "F4–Mo(s)": [2.08], "F5–Mo(s)": [2.07], "F6–Mo(s)": [2.06]}, "own_bonds_Å": {"Mo1–F2": 2.48, "Mo1–F3": 1.86, "Mo1–F4": 2.09, "Mo1–F5": 2.13, "Mo1–F6": 2.15, "Mo1–F7": 1.88, "Mo1–N8": 1.9}, "bader_charge_e": -1.66, "bader_charges_e": {"Mo1": 2.51, "F2": -0.69, "F3": -0.57, "F4": -0.69, "F5": -0.7, "F6": -0.7, "F7": -0.58, "N8": -1.03}, "work_function_eV": {"clean": 4.15, "with_it": 4.76}, "d_band_centre_of_the_bonded_atoms_when_clean_eV": -0.3, "moment_of_the_cell_μB": 1.35, "largest_move_of_a_slab_atom_Å": 0.1, "wavenumbers_cm-1": "98i 54 69 75 109 132 144 168 182 228 233 245 254 270 273 293 303 386 391 405 409 430 595 624 644 703 719 1471 3374 3488", "structure_Å": "Mo1 0.00 0.00 2.97; F2 1.51 1.49 1.68; F3 0.22 -1.60 3.90; F4 -1.04 1.40 1.82; F5 1.45 -1.04 1.82; F6 -1.25 -1.22 1.72; F7 -1.52 0.29 4.04; N8 1.01 1.10 4.14; H9 1.80 1.67 3.82; H10 0.76 1.24 5.12; Mo(s) 1.67 1.66 -0.31; Mo(s) -1.32 1.66 -0.22; Mo(s) 1.67 -1.33 -0.22; Mo(s) -1.34 -1.34 -0.33"}}, "doubts": ["Some of these results are doubtful; see the notes after them."], "notes_on_the_results": {"doubts": ["Mo(NH2)F6* has a moment in r²SCAN+rVV10 that differs from rev-vdW-DF2's by over 2 μB, so that energy may include the slab's own magnetism.", "Mo(NH2)F5* has a moment in r²SCAN+rVV10 that differs from rev-vdW-DF2's by over 2 μB, so that energy may include the slab's own magnetism.", "The top has a moment in r²SCAN+rVV10 that differs from rev-vdW-DF2's by over 2 μB, so that energy may include the slab's own magnetism.", "The top had the program's warning on its electronic state: density in vacuum."]}, "run_times": ["a search for a fragment's poses with the learned potential PET-MAD (118 atoms): 1,110 s on 16 vCPUs (Intel Xeon).", "a search for a step's saddles with the learned potential PET-MAD (118 atoms): 1,349 s on 16 vCPUs (AMD EPYC).", "rev-vdW-DF2 search for a saddle and its ends in our DFT code, with the learned potential PET-MAD choosing the steps, 2 runs (118 atoms): 2,489 to 3,122 s each on 16 vCPUs (Intel Xeon).", "rev-vdW-DF2 relaxation of a slab in our DFT code (108 atoms): 56 s on 16 vCPUs (AMD EPYC).", "rev-vdW-DF2 single point on a slab in our DFT code, with a search for lower electronic states, 2 runs (108 atoms): 31 to 1,487 s each on 16 vCPUs (AMD EPYC, Intel Xeon).", "r²SCAN+rVV10 single point on a slab in our DFT code, with a search for lower electronic states (108 atoms): 227 s on 16 vCPUs (AMD EPYC).", "optB88-vdW single point on a slab in our DFT code, with a search for lower electronic states (108 atoms): 95 s on 16 vCPUs (Intel Xeon).", "RPBE single point on a slab in our DFT code, with a search for lower electronic states (108 atoms): 122 s on 16 vCPUs (Intel Xeon).", "searches for saddles and their ends with a learned potential, and not DFT (118 atoms): 37 s on one shared H100.", "rev-vdW-DF2 single point on a slab in our DFT code, with a search for lower electronic states (118 atoms): 507 s on 32 vCPUs (AMD EPYC).", "r²SCAN+rVV10 single point on a slab in our DFT code, with a search for lower electronic states (118 atoms): 1,003 s on 32 vCPUs (AMD EPYC).", "optB88-vdW single point on a slab in our DFT code, with a search for lower electronic states (118 atoms): 527 s on 32 vCPUs (AMD EPYC).", "RPBE single point on a slab in our DFT code, with a search for lower electronic states (118 atoms): 1,261 s on 32 vCPUs (Intel Xeon).", "rev-vdW-DF2 force constants of an adsorbate by finite differences in our DFT code, 2 runs (118 atoms): 1,425 to 1,728 s each on 16 vCPUs (AMD EPYC, Intel Xeon)."]}